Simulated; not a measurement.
{"film": "amorphous In–Ga–Zn oxide (In:Ga:Zn = 1:1:2)", "defect": "one added H", "method": "Plane-wave PAW DFT in VASP 6.6.1, with the potentials In_d, Ga_d_GW, Zn, O and H, at 450 eV, in a periodic amorphous cell of about 72 metal atoms, made self-consistent at the one k-point (¼, ¼, ¼). Each run begins with a rough one in PBEsol, which in a charged cell gives a BRMIX warning, as it starts from neutral atoms. Every run is a single point at a structure that r²SCAN relaxed in our DFT code, in a cell that a learned potential had quenched. A defect's structure is a minimum from a search about one site. It needn't be the lowest there, nor its charge the stable one. The cell has one defect for about 100 O, and a uniform background cancels any charge. Its O are matched to the perfect film's by the least movement, which also names any vacant site, and a distance from the defect is from the nearest of that site and its H. r²SCAN and LAK are meta-GGAs, and HSE06 is a screened hybrid. A shift is a core electron's binding energy, as XPS sees it, less its element's mean in the perfect cell. An initial-state shift has no hole, and is that of the depth of r²SCAN's 1s level, for the metals too. A shift with the hole comes from the cost in total energy of taking an electron from one atom's O 1s, In 3d, Ga 2p or Zn 2p shell and out of the cell, while the valence electrons relax, without spin, and the atoms and the other core electrons are held. That cost less the 1s level's depth is set against its mean over eight O, or two atoms of that metal, drawn at random from the perfect cell, and the difference is added to the initial-state shift. A defect's cell is aligned with the perfect one on the levels of the half of the atoms that lie furthest from the defect. The atoms described are any hydroxyl's O, the nearest metal to any H on metal and, where electrons are trapped, the nearby metal or pair of metals whose spheres gain most s electrons in r²SCAN. Beside an H, those must also match the metals that hold the electrons in our DFT code. If that leaves no O or no metal, the most changed one is added, which is that within 4 Å whose 1s level the defect moves most, up or down. In, Ga and Zn count as bonded to O within 2.65, 2.35 and 2.5 Å, and to H within 2.45, 2.2 and 2.25, and H to O within 1.3.", "film's_making": "The film is modelled by 8 cubic, periodic and stoichiometric cells of 162 atoms, with no surface and no hydrogen of their own. A learned potential cooled each from a melt, at 30 K/ps from 1,900 to 700 K, at no pressure. Most compositions were cooled more slowly, but those like this one then tend to crystallise. r²SCAN relaxed the cells to zero pressure, though a cube keeps a shear stress of about 1 GPa, and aged them: it put a vacancy (neutral, and +2) or a proton at each O, or a hydride beside each metal atom, relaxed, undid that and relaxed again, and kept any form that was over 0.04 eV lower with no O–O or metal–metal bond. A wider search can still find lower ones. A sputtered or ALD film isn't made so, and its structure may differ.", "known_errors": "An initial-state shift can have the wrong sign beside a defect: in our first 450 or so defects, r²SCAN's hole added 0.4 to 1.0 eV at a hydroxyl, and took 0.3 to 1.0 eV from a metal with trapped electrons, 0.2 ± 0.1 from a hydride's metal and 0.1 ± 0.2 from an O beside a vacancy. Beside a charged defect that was alone, with no free carriers, the shifts would be roughly 0.2 eV higher for each positive charge and lower for each negative one, which can be 100% of them, and that isn't added. The few drawn atoms leave the zero of the shifts with a hole unsure by about 0.04 eV, or 8% of a shift of 0.5 eV. In five defects' cells, a cutoff of 600 eV or four k-points moved r²SCAN's shifts by at most 0.01 eV, or 2% of their mean size. Between gases, such shifts were within about 5% of those of PySCF with all electrons, though each metal had only two or three gases. No larger cell was tried, and no second code has repeated a film.", "lab_check": "Against hydroxyls' measured O 1s shifts in eight crystalline hydroxides and oxyhydroxides, r²SCAN's were 14% (0.16 eV) off on average, mostly too small, which passes our bar of 25%. LAK's and HSE06's were 12% off. In amorphous InGaZnO₄, ZnGa₂O₄ and ZnAl₂O₄, seven separations of O 1s from a metal's line, less the same in that metal's own oxide, were 92% (0.23 eV) off in r²SCAN, which misses that bar, though the sources themselves scatter by 0.1 to 0.3 eV. The shifts of metal–metal bonds in GaSe and InSe had the right sign and were 33% too small, but are too few for a test. No shift at a vacancy or a hydride was checked.", "series": "XPS shifts: added H atoms in amorphous In–Ga–Zn oxide (In:Ga:Zn = 1:1:2)", "cell": {"name": "cell 3, site 122", "atoms_with_no_defect": "In18 Ga18 Zn36 O90", "side_Å": 12.61, "film's_density_g/cm³": 5.67}, "charge": "−1", "hydrogen_is": "H on metal", "atoms_within_4_Å_of_the_defect_or_described_below,_by_their_numbers_in_this_cell,_xyz_in_Å": "H 162: 0.00 0.00 0.00; Zn 55: 1.25 0.73 0.52; In 17: -1.31 -0.89 -1.17; O 156: 0.26 -2.31 -0.98; O 150: -2.30 0.97 -0.89; O 73: 0.49 0.84 2.55; O 79: -0.48 -0.07 -2.95; O 141: 1.63 2.66 0.77; O 122: -1.38 2.75 1.10; In 15: -2.82 1.19 1.14; O 97: 3.20 0.66 0.28; O 112: -0.32 2.85 -1.74; O 119: -0.75 -2.75 1.79; O 85: -2.83 -2.00 -0.17; O 81: -2.33 -0.23 2.59; Zn 62: 0.30 2.85 2.13; In 11: 2.41 -2.33 -1.51; Ga 18: -0.80 0.03 3.62; Ga 31: -1.77 3.22 -0.70; O 100: 2.81 -2.44 0.62; O 86: 2.99 -0.52 -2.32; In 5: 0.78 -3.67 0.76; Zn 68: -0.43 1.83 -3.34; Zn 46: 1.31 3.54 -0.99; Zn 44: 2.14 0.34 3.33", "about_this_form": ["This form came from a search for H on metal, which usually isn't the lowest at this charge: in r²SCAN a hydroxyl beside a metal–metal bond is often lower.", "The film doesn't go back once this defect is undone, so its changes include a lasting rearrangement."], "atoms": [{"line": "O 1s of atom 156", "is": "the most changed O within 4 Å", "neighbours_(and_how_many_O_each_metal_has)": "In at 2.13 Å (5 O), In at 2.21 Å (5 O), In at 2.23 Å (6 O), In at 2.27 Å (6 O)", "from_the_defect_Å": 2.52, "in_the_perfect_film": "Zn at 1.90 Å (4 O), In at 2.14 Å (5 O), In at 2.15 Å (5 O)", "moved_from_there_Å": 1.49, "initial-state_shift_in_r²SCAN_eV": -0.56, "of_which_the_change_from_the_perfect_film_eV": -0.62, "shift_with_the_hole_eV": {"r²SCAN": -0.8, "LAK": -0.81, "HSE06": -0.77}}, {"line": "Zn 2p of atom 55", "is": "the nearest metal to an H on metal", "neighbours": "O at 1.97, 1.98 and 2.17 Å; H at 1.53 Å; nearest metal Zn at 2.83 Å", "from_the_defect_Å": 1.53, "in_the_perfect_film": "O at 1.90, 1.99, 2.02 and 2.23 Å; nearest metal Zn at 2.89 Å", "moved_from_there_Å": 0.25, "initial-state_shift_in_r²SCAN_eV": 0.81, "of_which_the_change_from_the_perfect_film_eV": 0.24, "shift_with_the_hole_eV": {"r²SCAN": 0.39, "LAK": 0.37, "HSE06": 0.38}}], "other_atoms_within_4_Å": {"columns": "the atom (and its neighbours), its distance from the defect in Å, its initial-state shift in r²SCAN, and the change in that from the perfect film, in eV", "rows": ["In 17 (5 O and 1 H, was 5 O) 1.97 -0.11 -0.22", "O 150 (In2GaZn) 2.65 -0.54 -0.22", "O 73 (GaZn3) 2.73 0.31 -0.13", "O 79 (In2GaZn) 2.99 -0.09 -0.16", "O 141 (GaZn3) 3.21 -0.13 -0.05", "O 122 (InGaZn2) 3.26 -0.40 -0.01", "In 15 (5 O) 3.27 -0.12 -0.04", "O 97 (GaZn3) 3.28 0.01 0.18", "O 112 (GaZn2) 3.35 -0.59 0.09", "O 119 (In2Ga) 3.36 -0.59 -0.33", "O 85 (In2Zn) 3.47 -0.19 -0.18", "O 81 (In2Ga) 3.49 0.44 -0.10", "Zn 62 (4 O) 3.57 0.20 0.01", "In 11 (5 O) 3.67 -0.04 -0.18", "Ga 18 (4 O) 3.71 0.17 -0.14", "Ga 31 (5 O) 3.74 -0.38 -0.01", "O 100 (In2Zn3, was In2Zn2) 3.77 0.13 0.11", "O 86 (In2Zn, was In2GaZn) 3.82 -0.38 -0.35", "In 5 (6 O, was 5 O) 3.82 0.22 0.13", "Zn 68 (4 O) 3.84 -0.28 -0.12", "Zn 46 (4 O) 3.91 -0.53 0.01", "Zn 44 (4 O) 3.97 -0.01 -0.22"]}, "initial-state_shifts_in_r²SCAN_of_the_cell's_90_O": {"mean_change_from_the_perfect_film_of_the_13_within_4_Å_eV": -0.14, "greatest_eV": {"here": 0.76, "at_the_same_sites_in_the_perfect_film": 0.83}, "number_over_+0.8_eV": {"here": 0, "at_the_same_sites_in_the_perfect_film": 1}}, "rough_addition_to_the_shifts_beside_the_defect_if_it_were_alone,_with_no_background_or_free_carriers,_as_a_point_charge_in_the_film's_calculated_static_permittivity_eV": -0.23, "mean_seconds_for_one_hole_on_16_vCPUs,_with_the_last_two_starting_from_r²SCAN's_orbitals": {"the start in PBEsol": 337, "r²SCAN": 479, "LAK": 504, "HSE06": 3243}, "run_times": ["r²SCAN ground state, with core levels and field gradients, in VASP, 2 runs (162 to 163 atoms): 491 to 531 s each on 16 vCPUs (Intel Xeon).", "single points with a core hole in r²SCAN, then LAK, then HSE06, in VASP, 2 runs (163 atoms): 4,185 to 4,947 s each on 16 vCPUs (AMD EPYC, Intel Xeon).", "LAK ground state, with core levels and field gradients, in VASP (163 atoms): 820 s on 16 vCPUs (AMD EPYC).", "HSE06 ground state, with core levels and field gradients, in VASP (163 atoms): 2,633 s on 16 vCPUs (Intel Xeon)."]}